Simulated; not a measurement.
{"formula": "MgCoMn3O8", "space_group": "R-3m", "property": "relaxed structure and formation energy", "method": {"name": "r²SCAN+U (U = 2.3 eV on Co and 1.7 eV on Mn)", "program": "dft", "known_error": "On oxides and halides with a U in our tests, it missed measured formation enthalpies by 0.03 eV per atom and volumes by 1% on average. Its competing phases and elements may have used any of our builds. Put on one zero, their energies agreed within 0.13 meV per atom in nine of ten, but about one magnetic run in fifty ended in another state."}, "notes": ["A learned potential took the relaxation's first steps, and DFT finished it. No distortion of lower symmetry was looked for, except any that an order of spins or orbitals brings, so the crystal may be unstable against one.", "The hull is built from a list of measured and predicted phases of these elements, in the same method. Most of those were relaxed by a learned potential and then loosely by DFT, which in a few left the potential's cell as it was.", "The energies of the metals with a U, and of O₂, F₂ and Cl₂, each have a shift that is fitted to measured formation enthalpies.", "A label such as O1 counts that element's sites, in the structure's order.", "The formation energy is relative to hcp Mg, Co's fitted energy, Mn's fitted energy and O₂'s fitted energy.", "In our tests on oxides, the gap in r²SCAN with a U missed measured ones by 0.5 eV on average, and was about as often too wide as too narrow.", "r²SCAN+U can choose the wrong magnetic order, or give one to a crystal that really has none."], "caution": "Some of these results are doubtful; see the notes after them.", "structure": {"cell": {"a": 5.793, "c": 14.729}, "sites": [["Mg", "3a", 0, 0, 0], ["Co", "3b", 0, 0, 0.5], ["Mn", "9d", 0.5, 0, 0.5], ["O", "6c", 0, 0, 0.2326], ["O", "18h", 0.1527, 0.8473, 0.0974]], "relaxed_in": "r²SCAN+U (U = 2.3 eV on Co and 1.7 eV on Mn)", "before_relaxation": {"source": "a calculated one from the Materials Project", "space_group": "C2/m", "cell": {"a": 10.056, "b": 5.89, "c": 6.049, "beta": 123.98}, "sites": [["Mg", "2a", 0, 0, 0], ["Co", "2d", 0, 0.5, 0.5], ["Mn", "2c", 0, 0, 0.5], ["Mn", "4f", 0.25, 0.25, 0.5], ["O", "4i", 0.2335, 0, 0.697], ["O", "4i", 0.2577, 0, 0.2977], ["O", "8j", 0.0193, 0.2276, 0.2891]]}}, "values": {"formation_energy_eV_per_atom": -1.948, "energy_above_hull_meV_per_atom": 48, "band_gap_eV": 1.52, "gap_is_direct": true, "least_direct_gap_eV": 1.52, "density_g_per_cm3": 4.38, "volume_Å3_per_atom": 10.98, "magnetic_order": "ferrimagnetic", "kind_of_order_is_decided_in_this_method": false, "net_moment_μB_per_formula_unit": 6.0, "dimensions_of_bonding": 3, "is_polar": false, "nearest_neighbours_Å": {"Mn–O": 1.9, "Co–O": 2.08, "Mg–O": 2.1}, "neighbours": {"Mg": "6 O at 2.10 Å [MgO₆ octahedron, angles 78 to 102°]", "Co": "6 O at 2.08 Å [CoO₆ octahedron, angles 82 to 98°]", "Mn": "6 O (4 at 1.90 and 2 at 1.93 Å) [MnO₆ octahedron, angles 82 to 98°]", "O1": "3 Mn at 1.93 Å", "O2": "2 Mn at 1.90 Å, 1 Co at 2.08 Å and 1 Mg at 2.10 Å"}, "shortest_distances_of_other_pairs_Å": {"Co–Mn": 2.9, "Mn–Mn": 2.9, "Mg–Mn": 2.97}, "lowest_mixture_of_other_formulas": [{"formula": "Co2Mn3O8", "space_group": "Pmn2_1", "share_of_atoms": 0.5, "formation_energy_eV_per_atom": -1.723, "structure_is_from": "the Materials Project"}, {"formula": "Mg2Mn3O8", "space_group": "R-3m", "share_of_atoms": 0.5, "formation_energy_eV_per_atom": -2.27, "structure_is_by_analogy": true}], "energy_above_that_mixture_meV_per_atom": 48}, "notes_on_the_results": {"notes": ["The crystal's relaxation began in space group C2/m with 13 atoms in the primitive cell, and ended within 0.03 Å of the higher symmetry of space group R-3m.", "Through its 6 O, Mg shares edges with 6 Mn, and corners with 6 Co. Through its 6 O, Co shares edges with 6 Mn, and corners with 6 Mg. Through its 6 O, Mn shares edges with 2 Mg, 2 Co and 4 Mn.", "Another structure of this formula, one from the Materials Project in space group Cm, lies 28 meV per atom above the crystal.", "The magnetic order is undecided, since the lowest states are too close to rank with confidence.", "The gap depends on the order: in r²SCAN+U and on the same k-points, another state, with opposed spins and no net moment, has a gap that is 0.17 eV wider.", "Occupations of the d shells' natural orbitals, out of 1 for each spin, with U = 2.3 eV on Co and 1.7 eV on Mn: Co, majority 1.00 × 3, 0.99 × 2 and minority 0.99 × 2, 0.13 × 2, 0.04; Mn, majority 1.00, 0.99 × 2, 0.51 × 2 and minority 0.32 × 2, 0.13, 0.11, 0.10.", "The electrons with a U may settle in several states, and this is the lowest that a search found in this cell.", "The band gap is direct, at a point near k = (0, 0.47, 1.02). Both edges of the gap belong to the majority spin. Here k is in the reciprocal axes of the conventional cell."]}, "run_times": {"relaxation_and_ground_state": ["The learned potential PET-OMat, first guess at the structure, which DFT may not use (13 atoms): 7 s on 4 vCPUs (Intel Xeon).", "r²SCAN+U single point, 16 runs: from 11 s (13 atoms, 50 k-points, spin-polarised, light settings) to 91 s (13 atoms, 320 k-points, spin-polarised) on 4 vCPUs (Intel Xeon), summing to 8.9 min.", "r²SCAN+U single point, 3 runs (spin-polarised): from 13 s (13 atoms, 400 k-points) to 57 s (26 atoms, 200 k-points) on 16 vCPUs (Intel Xeon), summing to 96 s.", "r²SCAN+U search for the lowest filling of the orbitals, 2 runs (13 atoms, 16 k-points, spin-polarised, light settings): 15 to 55 s each on 4 vCPUs (Intel Xeon).", "r²SCAN+U relaxation, 3 runs (spin-polarised, 6 steps): from 15 s to 21 s (both of those: 13 atoms, 4×4×4 k-mesh) on 16 vCPUs (Intel Xeon), summing to 53 s.", "r²SCAN+U single point with band energies, 3 runs (13 atoms, 400 k-points, spin-polarised): from 11 s (bands at 22 k-points) to 18 s (bands at 60 k-points) on 16 vCPUs (Intel Xeon), summing to 46 s.", "Together these used 93 vCPU-minutes."]}}